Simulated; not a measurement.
{"formula": "Ca2Os2O7", "space_group": "C2", "property": "orbital make-up of the electronic states", "method": {"name": "r²SCAN, with Löwdin's projections of the states", "program": "our DFT code", "known_error": "In our tests on 61 crystals, our DFT code and VASP agreed within 0.05 eV on a centre and 1 point on a share nine times in ten, but another choice of orbitals often changes a share by 10 to 60% of itself, and typically moves a centre by 0.1 eV, or by 0.3 for an early metal's d and 0.7 for a metal's p."}, "notes": ["Our DFT code projects the states on free atoms' orbitals, made orthogonal by Löwdin's method, and our own script averages over energy, so counts and shares are approximate.", "A shell's centre is the mean energy of the middle 80% of its filled states, over all its element's atoms, and its marks are the means around their 10% and 90% points. Its count includes its share of the bonds, so a formally empty shell has one too.", "What a shell has below the lowest energy that is counted, as in the 2s bands of N, O and F, is left out, so its count can be short.", "Energies are from the valence-band top, and states are counted down to −12 eV. A shell may have gaps between its marks, so its centre is a mean and needn't be a level. Weight in a distant band can pull a mark far out, and the centre too.", "The shares of the highest filled and the lowest empty state are means over any states that are degenerate with them. Those within 0.3 eV can differ, since a flatter band nearby can outweigh that state.", "The rest of the states lies in shells that aren't named, such as most elements' outer s, or in no orbital, as between the atoms. Most metals' empty p shells aren't projected on, so their neighbours' counts and shares take in part of that weight.", "The empty d shell of Ca is projected on for the shares, and not for the counts.", "The d shell of Ca is wide enough to take in part of the neighbours' states, so its weight in the filled states can be too high.", "These states are calculated without spin–orbit coupling, which would split Os 5d, and could mix or swap the make-up of the band edges.", "The remaining notes are on the crystal's structure and ground state.", "The crystal's structure is within 0.1 Å of space group Imm2.", "With spin–orbit coupling a gap in r²SCAN is usually too narrow, so it needn't be nearer the real one than the gap without.", "The magnetic orders were compared without spin–orbit coupling, which is strong on Os, and can change which is lowest.", "r²SCAN can choose the wrong magnetic order, or give one to a crystal that really has none."], "caution": "The crystal's structure or ground state is in some doubt; see the notes after the results.", "structure": {"cell": {"a": 12.431, "b": 7.416, "c": 7.187, "beta": 125.29}, "sites": [["Ca", "4c", 0.0008, 0, 0.2507], ["Ca", "4c", 0.2438, 0.7579, 0.7431], ["Os", "4c", 0.0001, 0.5138, 0.7504], ["Os", "4c", 0.2492, 0.7648, 0.2489], ["O", "2a", 0, 0.439, 0], ["O", "2b", 0, 0.6161, 0.5], ["O", "4c", 0.131, 0.7012, 0.9265], ["O", "4c", 0.1311, 0.7059, 0.3407], ["O", "4c", 0.1316, 0.3343, 0.8296], ["O", "4c", 0.1344, 0.3369, 0.4338], ["O", "4c", 0.1516, 0.9955, 0.1505], ["O", "4c", 0.1575, 0.034, 0.6563]], "relaxed_in": "r²SCAN", "starting_structure": "a measured one from the Crystallography Open Database"}, "values": {"filled_shells": {"Os 5d": {"electrons_per_atom": 5.3, "centre_eV": -4.73, "lower_mark_eV": -8.1, "upper_mark_eV": -0.6}, "O 2p": {"electrons_per_atom": 5.0, "centre_eV": -4.22, "lower_mark_eV": -7.5, "upper_mark_eV": -1.7}}, "shares_within_0.3_eV_of_the_valence_band_top_percent": {"Os 5d": 48, "O 2p": 46, "Ca 3d": 3, "the rest": 3}, "shares_within_0.3_eV_of_the_conduction_band_bottom_percent": {"Os 5d": 69, "O 2p": 26, "Ca 3d": 1, "the rest": 4}, "shares_of_the_highest_filled_state_percent": {"O 2p": 51, "Os 5d": 46, "Ca 3d": 1, "the rest": 2}, "shares_of_the_lowest_empty_state_percent": {"Os 5d": 72, "O 2p": 24, "Ca 3d": 1, "the rest": 3}}, "ground_state": {"method": "r²SCAN", "program": "our DFT code", "energy_above_hull_meV_per_atom": 0, "magnetic_order": "antiferromagnetic"}, "notes_on_the_results": {"notes": ["The remaining notes are on the crystal's structure and ground state.", "The crystal's relaxation began in space group Imma with 22 atoms in the primitive cell, and didn't keep that symmetry.", "Against the structure on which the magnetic orders were first compared, the lowest one's relaxation shifts atoms by up to 0.14 Å.", "Without a U, the gap in r²SCAN of a compound with moments on an open d shell can be several times too narrow."]}, "run_times": {"this_property": ["Our DFT code, r²SCAN single point with density of states, 2 runs (44 atoms, 75 k-points, 405-point k-mesh for the density of states, spin-polarised): 16 to 17 min each on 16 vCPUs (AMD EPYC).", "Of these, the runs added for the analysis of the shells (methods run: r²SCAN) used 4.1 vCPU-hours.", "Of these, the runs added for the analysis of the band edges (methods run: r²SCAN) used 4.6 vCPU-hours.", "A calculation may also rest on runs that weren't added for it."]}}